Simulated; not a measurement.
{"fragment": "SiHCl2", "formula": "SiHCl2", "face": "Rh(100)", "about": "Part of a network of reactions for the thermal atomic layer deposition of Rh on itself. The slab was cut from the crystal at rev-vdW-DF2's lattice (a = 3.811 Å), and is 7.6 Å thick, with its lowest 60% of atoms held. In rev-vdW-DF2 its surface energy is 14% above that of the lowest face that was tried, (111). In rev-vdW-DF2's tests of this slab with Cl, CO and an adatom, a finer k-mesh than the energies' moved an energy of adsorption by up to 0.01 eV (0.6%), a wider cell (where the site was the same) by 0.007 eV (0.4%), and more held layers by 0.02 eV (1.1%), where the percentages are of those energies' mean size.", "method": "Plane-wave PAW DFT. rev-vdW-DF2 made the structures and vibrations, from starts that learned potentials proposed, and r²SCAN+rVV10, optB88-vdW and RPBE are single points on those structures. optB88-vdW is close kin to rev-vdW-DF2, so their agreement shows little, and RPBE has no dispersion, so it binds large fragments too weakly. A star marks what is adsorbed. Each fragment is alone in its cell on a clean face, where a film that grows is crowded and rough. Energies are electronic, with no zero-point energy unless they say so. The slab is Rh80, with its lowest 48 atoms held, in a cell of 1.16 nm² by 25 Å, with a dipole correction. Its k-mesh is 2×2 shifted for structures and 3×3 for energies, which are extrapolated from a Gaussian smearing of 0.2 eV. Each energy had a search for lower electronic states. rev-vdW-DF2's also tested for a magnet, and the other methods have spin only where it found one. Free molecules and solids were relaxed in rev-vdW-DF2 too, in cells and meshes of their own, and each method has one cutoff for them and the slab. Atoms count as bonded within 1.22 times the sum of their covalent radii plus 0.1 Å, and hollows of different stacking aren't told apart. Wavenumbers are with the slab held still, so by the reduced mass the stretch of a bond to one of its atoms is too low, by up to about half where that atom is much the lighter.", "search": "The learned potential PET-MAD relaxed 112 starts, which were made by docking it at random sites. It then tried 64 changes to the lowest. Another learned potential relaxed 144 more starts. DFT relaxed 3 of the proposed structures.", "known_errors": ["Against 9 binding energies of H, O and small molecules on Ru, Rh and Ir, derived from measurements, the mean absolute error was 0.33 eV (29% of the mean size) in rev-vdW-DF2, 0.49 (43%) in r²SCAN+rVV10, 0.33 (29%) in optB88-vdW and 0.29 (25%) in RPBE. In rev-vdW-DF2, all of them were too strong. RPBE's error is mostly that of NH₃ and two alkanes, which it binds too weakly or not at all. In rev-vdW-DF2, 7 differences between them of over 0.2 eV (0.61 on average) were 25% off, and 100% had the right sign. So rev-vdW-DF2 missed our pass mark (0.2 eV and 25%, with differences under 50% off and 85% right in sign). Trends between faces are barely tested. No measured case had a halogen, a precursor or a large ligand, or was on Mo or a compound.", "A random 75 early fragments were searched again, about three times as hard and from another seed. In rev-vdW-DF2 that found a state over 0.1 eV lower (3% of a mean formation energy) in 6 of them, by at most 0.8 eV. The larger ones among them had had about 50 to 65 starts on PET-MAD, where later ones have 112."], "first_starts_that_became_something_else_on_PET-MAD": {"SiCl* + Cl* + H*": 55, "SiCl2* + H*": 29, "2 Cl* + H* + Si*": 15, "SiH* + 2 Cl*": 12}, "formation_energy_eV": {"reaction": "2 HCl(g) + SiH4(g) → SiHCl2* + 2.5 H2(g)", "rev-vdW-DF2": -3.55, "r²SCAN+rVV10": -3.96, "optB88-vdW": -3.53, "RPBE": -2.24, "range": "1.72 eV, 52% of their mean size (0.43 eV without RPBE)", "signs": "agree"}, "in_rev-vdW-DF2": {"bonded": "Cl to 2 Rh; Si to 2 Rh; Cl to 1 Rh", "bonds_to_the_slab_Å": {"Cl1–Rh(s)": [2.54, 2.56], "Si2–Rh(s)": [2.27, 2.49], "Cl4–Rh(s)": [2.48]}, "own_bonds_Å": {"Cl1–Si2": 2.24, "Si2–H3": 1.49, "Si2–Cl4": 2.24}, "bader_charge_e": 0.13, "bader_charges_e": {"Cl1": -0.59, "Si2": 1.92, "H3": -0.6, "Cl4": -0.6}, "work_function_eV": {"clean": 5.37, "with_it": 5.14}, "d_band_centre_of_the_bonded_atoms_when_clean_eV": -1.69, "largest_move_of_a_slab_atom_Å": 0.14, "wavenumbers_cm-1": "37 59 78 133 138 162 279 328 355 658 708 2115", "poses_and_their_eV_above_it_on_the_structures_mesh": [["Cl to 2 Rh; Si to 2 Rh; Cl to 1 Rh", 0.0], ["Cl to 1 Rh; Si to 2 Rh; Cl to 2 Rh", 0.0], ["Cl to 1 Rh (×2); Si to 1 Rh", 0.05]], "structure_Å": "Cl1 0.00 0.00 2.18; Si2 -0.31 2.21 1.95; H3 -0.96 2.46 3.27; Cl4 1.73 2.90 2.57; Rh(s) 1.38 -0.04 0.06; Rh(s) -1.44 -0.01 0.06; Rh(s) 1.33 2.70 0.14; Rh(s) -1.41 2.71 0.02"}, "run_times": ["a search for a fragment's poses with the learned potential PET-MAD (84 atoms): 691 s on 16 vCPUs (AMD EPYC).", "relaxations with a learned potential, and not DFT (84 atoms): 21 s on one shared H100.", "rev-vdW-DF2 relaxation of a slab, 4 runs (80 to 84 atoms): 67 to 233 s each on 16 vCPUs (Intel Xeon).", "rev-vdW-DF2 single point on a slab, with a search for lower electronic states, 4 runs (80 to 84 atoms): 36 to 1,706 s each on 16 vCPUs (AMD EPYC, Intel Xeon).", "r²SCAN+rVV10 single point on a slab, with a search for lower electronic states, 2 runs (80 to 84 atoms): 157 to 267 s each on 16 vCPUs (AMD EPYC).", "optB88-vdW single point on a slab, with a search for lower electronic states, 2 runs (80 to 84 atoms): 129 to 235 s each on 16 vCPUs (Intel Xeon).", "RPBE single point on a slab, with a search for lower electronic states, 2 runs (80 to 84 atoms): 153 s each on 16 vCPUs (Intel Xeon).", "rev-vdW-DF2 force constants of an adsorbate by finite differences in the DFT code (84 atoms): 931 s on 16 vCPUs (Intel Xeon)."]}